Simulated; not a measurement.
{"formula": "Y2Pd5Ge2", "space_group": "P4/mmm", "property": "orbital make-up of the electronic states", "method": {"name": "r²SCAN, with Löwdin's projections of the states", "program": "our DFT code", "known_error": "In our tests on 61 crystals, our DFT code and VASP agreed within 0.05 eV on a centre and 1 point on a share nine times in ten, but another choice of orbitals often changes a share by 10 to 60% of itself, and typically moves a centre by 0.1 eV, or by 0.3 for an early metal's d and 0.7 for a metal's p."}, "notes": ["Our DFT code projects the states on free atoms' orbitals, made orthogonal by Löwdin's method, and our own script averages over energy, so counts and shares are approximate.", "A shell's centre is the mean energy of the middle 80% of its filled states, over all its element's atoms, and its marks are the means around their 10% and 90% points. Its count includes its share of the bonds, so a formally empty shell has one too.", "Energies are from the Fermi level, and states are counted down to −12 eV, or −17 for Y 4d, Ge 4s and Ge 4p. A shell may have gaps between its marks, so its centre is a mean and needn't be a level. Weight in a distant band can pull a mark far out, and the centre too.", "Densities of states are of both spins, and are converged to about 5%, except beside narrow peaks and in dips. Those at the Fermi level are averaged over about 0.1 eV, so beside a steep edge they take in its tail.", "The rest of the states lies in shells that aren't named, such as most elements' outer s, or in no orbital, as between the atoms. Most metals' empty p shells aren't projected on, so their neighbours' counts and shares take in part of that weight.", "The d shell of Y is wide enough to take in part of the neighbours' states, so its weight in the filled states and at the Fermi level can be too high."], "values": {"filled_shells": {"Y 4d": {"electrons_per_atom": 1.9, "centre_eV": -2.86, "lower_mark_eV": -6.0, "upper_mark_eV": -0.4}, "Pd 4d": {"electrons_per_atom": 9.3, "centre_eV": -3.32, "lower_mark_eV": -4.8, "upper_mark_eV": -1.8}, "Ge 4s": {"electrons_per_atom": 1.3, "centre_eV": -9.55, "lower_mark_eV": -11.1, "upper_mark_eV": -4.2}, "Ge 4p": {"electrons_per_atom": 3.0, "centre_eV": -3.6, "lower_mark_eV": -6.4, "upper_mark_eV": -0.6}}, "states_at_the_fermi_level_per_eV_per_atom": 0.32, "mean_states_per_eV_per_atom_in_ranges_from_the_fermi_level": {"−1.5 to 0 eV": 0.46, "−0.3 to 0 eV": 0.39, "0 to 0.3 eV": 0.29, "0 to 1.5 eV": 0.39}, "shares_at_the_fermi_level_percent": {"Pd 4d": 34, "Ge 4p": 28, "Y 4d": 26, "Ge 4s": 1, "the rest": 11}, "states_at_the_fermi_level_per_eV_per_atom_of_its_element": {"Y 4d": 0.38, "Pd 4d": 0.2, "Ge 4s": 0.013, "Ge 4p": 0.4}}, "structure": {"cell": {"a": 4.188, "c": 9.081}, "sites": [["Y", "1a", 0, 0, 0], ["Y", "1b", 0, 0, 0.5], ["Pd", "1c", 0.5, 0.5, 0], ["Pd", "4i", 0, 0.5, 0.2237], ["Ge", "2h", 0.5, 0.5, 0.3668]], "relaxed_in": "r²SCAN", "starting_structure": "a calculated one from the Alexandria database"}, "ground_state": {"method": "r²SCAN", "program": "our DFT code", "energy_above_hull_meV_per_atom": 12, "magnetic_order": "none"}, "notes_on_the_results": {"notes": ["Within 1.5 eV of the Fermi level the density of states, per eV and atom and averaged over about 0.1 eV, is highest (0.70) at +1.10 eV. Within 1.5 eV of the Fermi level it is lowest (0.22) at +0.75 eV."]}, "run_times": {"this_property": ["Our DFT code, r²SCAN single point with density of states (9 atoms, 324 k-points, 2,048-point k-mesh for the density of states): 16 s on 16 vCPUs (AMD EPYC)."]}}